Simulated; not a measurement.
{"formula": "K3TlCe3S8", "space_group": "R-3m", "property": "relaxed structure and formation energy", "method": {"name": "r²SCAN+rVV10", "program": "dft", "known_error": "On compounds with a large volume per atom in our tests, it missed measured formation enthalpies by 0.06 eV per atom and volumes by 1.7% on average. Its competing phases and elements may have used any of our builds. Put on one zero, their energies agreed within 0.13 meV per atom in nine of ten, but about one magnetic run in fifty ended in another state."}, "notes": ["A learned potential took the relaxation's first steps, and DFT finished it. No distortion of lower symmetry was looked for, except any that an order of spins or orbitals brings, so the crystal may be unstable against one.", "The values with spin–orbit coupling rest on a further run, with no atom moved and the spins started along c. All the others leave it out.", "The hull is built from a list of measured and predicted phases of these elements, in the same method. Most of those were relaxed by a learned potential and then loosely by DFT, which in a few left the potential's cell as it was.", "Without spin–orbit coupling, which lowers free atoms of Tl, Pb, Bi and Po, the cohesive energy is too high.", "The states at the Fermi level are averaged over about 0.1 eV.", "A label such as S1 counts that element's sites, in the structure's order.", "The formation energy is relative to bcc K, hcp Tl, fcc Ce and orthorhombic S₈.", "Our list of phases has no other structure of this formula, so none was compared.", "r²SCAN leaves the 4f electron of trivalent Ce at the Fermi level, which can make an insulator a metal. A partly filled 4f shell has several states in r²SCAN, and a calculation can end in one that is up to 0.1 eV per atom above the lowest.", "r²SCAN+rVV10 can give a metal moments that are too large, or that the real one lacks, and can choose the wrong order.", "The moment on Ce is the spin alone, without the orbital moment, which opposes the spin and is usually larger."], "caution": "Some of these results are doubtful; see the notes after them.", "structure": {"cell": {"a": 8.192, "c": 22.003}, "sites": [["K", "9d", 0.5, 0, 0.5], ["Tl", "3a", 0, 0, 0], ["Ce", "9e", 0.5, 0, 0], ["S", "6c", 0, 0, 0.264], ["S", "18h", 0.167, 0.833, 0.5986]], "relaxed_in": "r²SCAN+rVV10", "before_relaxation": {"source": "a calculated one from the Alexandria database", "space_group": "R-3m", "cell": {"a": 8.335, "c": 21.956}, "sites": [["K", "9d", 0.5, 0, 0.5], ["Tl", "3a", 0, 0, 0], ["Ce", "9e", 0.5, 0, 0], ["S", "6c", 0, 0, 0.265], ["S", "18h", 0.1556, 0.8444, 0.5999]]}}, "values": {"formation_energy_eV_per_atom": -1.718, "energy_above_hull_meV_per_atom": 71, "cohesive_energy_eV_per_atom": 4.57, "band_gap_eV": 0.0, "states_at_fermi_level_per_eV_per_atom": 1.07, "unenhanced_sommerfeld_coefficient_mJ_per_K2_per_mol_of_atoms": 2.51, "density_g_per_cm3": 3.89, "volume_Å3_per_atom": 28.42, "magnetic_order": "antiferromagnetic", "kind_of_order_is_decided_in_this_method": false, "net_moment_μB_per_formula_unit": 0.0, "formation_energy_with_spin_orbit_eV_per_atom": -1.714, "band_gap_with_spin_orbit_eV": 0.0, "states_at_fermi_level_with_spin_orbit_per_eV_per_atom": 1.07, "dimensions_of_bonding": 3, "is_polar": false, "nearest_neighbours_Å": {"Ce–S": 2.8, "Tl–S": 2.8, "K–S": 3.19}, "neighbours": {"K": "6 S (2 at 3.19 and 4 at 3.21 Å) [KS₆ octahedron, angles 79 to 101°]", "Tl": "6 S at 2.80 Å [TlS₆ octahedron, angles 86 to 94°]", "Ce": "6 S (4 at 2.80 and 2 at 2.81 Å) [CeS₆ octahedron, angles 86 to 94°]", "S1": "3 Ce at 2.81 Å and 3 K at 3.19 Å", "S2": "1 Tl at 2.80 Å, 2 Ce at 2.80 Å and 2 K at 3.21 Å"}, "lowest_mixture_of_other_formulas": [{"formula": "KCeS2", "space_group": "R-3m", "share_of_atoms": 0.333, "formation_energy_eV_per_atom": -2.144, "structure_is_from": "the Materials Project"}, {"formula": "K2CeS3", "space_group": "C2/m", "share_of_atoms": 0.267, "formation_energy_eV_per_atom": -1.848, "structure_is_from": "Alexandria"}, {"formula": "KCe2S6", "space_group": "Immm", "share_of_atoms": 0.25, "formation_energy_eV_per_atom": -1.72, "structure_is_by_analogy": true}, {"formula": "Tl4CeS4", "space_group": "C2/m", "share_of_atoms": 0.15, "formation_energy_eV_per_atom": -1.008, "structure_is_from": "Alexandria"}], "energy_above_that_mixture_meV_per_atom": 71}, "notes_on_the_results": {"notes": ["Through its 6 S, Tl shares edges with 6 Ce. Through its 6 S, Ce shares edges with 2 Tl and 4 Ce. That count leaves out K.", "The magnetic order is undecided, since the states that were compared may fill their orbitals differently.", "Any gap is under 0.05 eV. Its Fermi level lies about 0.3 eV above a gap of about 0.7 eV, with 4 electrons between them for every 30 atoms."]}, "run_times": {"relaxation_and_ground_state": ["The learned potential PET-MAD, first guess at the structure, which DFT may not use (15 atoms): 13 s on 4 vCPUs (Intel Xeon).", "r²SCAN+rVV10 single point (15 atoms, 3×3×3 k-mesh, spin-polarised): 2.5 min on 4 vCPUs (Intel Xeon).", "r²SCAN+rVV10 single point, 5 runs (spin-polarised): from 29 s (15 atoms, 128 k-points, light settings) to 17 min (30 atoms, 64 k-points, light settings) on 16 vCPUs (Intel Xeon), summing to 25 min.", "r²SCAN+rVV10 relaxation (15 atoms, 98 k-points, spin-polarised, 6 steps): 18 s on 16 vCPUs (Intel Xeon).", "r²SCAN+rVV10 single point (15 atoms, 5×5×5 k-mesh, light settings): 18 s on 4 vCPUs (Intel Xeon).", "r²SCAN+rVV10 single point, 3 runs (spin-polarised): from 16 s (15 atoms, 5×5×5 k-mesh, light settings) to 2.4 min (30 atoms, 120 k-points) on 16 vCPUs (Intel Xeon), summing to 3.5 min.", "r²SCAN+rVV10 single point with band energies (30 atoms, 120 k-points, bands at 120 k-points, spin-polarised): 5.1 min on 16 vCPUs (Intel Xeon).", "r²SCAN+rVV10 single point with density of states (30 atoms, 24 k-points, 192-point k-mesh for the density of states, spin-polarised): 2.6 min on 16 vCPUs (Intel Xeon).", "r²SCAN+rVV10+SOC single point with density of states (30 atoms, 24 k-points, 192-point k-mesh for the density of states): 4.5 min on 16 vCPUs (Intel Xeon).", "Together these used 11 vCPU-hours."]}}